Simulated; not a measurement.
{"formula": "AlAmTaO5", "space_group": "C2/c", "property": "electric field gradients and quadrupole couplings", "method": {"name": "r²SCAN", "program": "dft", "known_error": "In our tests on 74 crystals, none a known magnet or with a U, 83 quadrupole couplings lay typically 10% from the measured ones, but small ones can be far off, and in four salts with nearly degenerate d orbitals Fe's Mössbauer splittings were mostly 1.6 to 3 times too large."}, "notes": ["The gradients are for atoms at rest. Vzz is the tensor's principal value of largest size. A coupling is the size of eQVzz/h, for the isotope's tabulated quadrupole moment Q (Stone, IAEA, INDC(NDS)-0833, 2021). A site's number counts its element's sites in the structure's order.", "Spin–orbit coupling is left out, which can move the gradients at and beside Am and Ta. In our tests it moved some heavy elements' by next to nothing, and Bi's in Bi₂Se₃ by over half.", "The gradients are those of the magnetic state, whose order, uneven filling of the orbitals or slight distortion can give a site a gradient or an asymmetry that the structure's symmetry forbids. Where it makes a site's atoms differ, the largest is given. An NQR line leaves out the hyperfine field of that order, which would split it.", "The remaining notes are on the crystal's structure and ground state.", "Nearly all the compounds of Am from which the hull is built are copies of like elements' compounds, so a missing competing phase is likelier than usual.", "A partly filled 5f shell has several states in r²SCAN, and a calculation can end in one that is up to 0.1 eV per atom above the lowest, with another gap and another ranking of the magnetic orders. In our tests against measurement, r²SCAN bound trivalent americium too weakly, by about 0.8 eV for each Am atom, and tetravalent by 0.4. So it can make americium divalent where it really isn't.", "The ground state's moments on americium are the spins alone, without the orbital moments that spin–orbit coupling brings. In trivalent americium, the usual kind, the orbital moment cancels the spin, so americium may really have no moment.", "r²SCAN puts the filled 5f levels of americium too high and the empty ones too low, so the real gap may be much wider than r²SCAN's, as it was by 1.5 to 2 eV in our tests of three dioxides.", "With spin–orbit coupling a gap in r²SCAN is usually too narrow, so it needn't be nearer the real one than the gap without.", "r²SCAN can choose the wrong magnetic order, or give one to a crystal that really has none."], "caution": "Some of these results are doubtful; see the notes after them.", "structure": {"cell": {"a": 6.913, "b": 9.117, "c": 7.454, "beta": 114.91}, "sites": [["Al", "4e", 0, 0.3156, 0.25], ["Am", "4e", 0, 0.6697, 0.25], ["Ta", "4a", 0, 0, 0], ["O", "4e", 0, 0.9372, 0.25], ["O", "8f", 0.0917, 0.2066, 0.1048], ["O", "8f", 0.197, 0.438, 0.4049]], "relaxed_in": "r²SCAN", "starting_structure": "a guess, made by putting other elements into another crystal's structure, with its cell estimated from like compounds, by learned potentials and a fit to DFT's volumes"}, "values": {"sites": {"Al": {"Vzz_1e21_V_per_m2": 0.6, "asymmetry": 0.81, "Vzz_axis": "at 44° to its shortest bond (to O)", "isotope": "27Al", "quadrupole_coupling_size_MHz": 2.14, "highest_NQR_line_MHz": 0.585}, "Am": {"Vzz_1e21_V_per_m2": null}, "Ta": {"Vzz_1e21_V_per_m2": 18.5, "asymmetry": 0.6, "isotope": "181Ta", "quadrupole_coupling_size_MHz": 1416, "highest_NQR_line_MHz": 292}, "O1": {"Vzz_1e21_V_per_m2": -1.52, "asymmetry": 0.07, "isotope": "17O", "quadrupole_coupling_size_MHz": 0.939, "highest_NQR_line_MHz": 0.281}, "O2": {"Vzz_1e21_V_per_m2": 2.22, "asymmetry": 0.34, "isotope": "17O", "quadrupole_coupling_size_MHz": 1.38, "highest_NQR_line_MHz": 0.404}, "O3": {"Vzz_1e21_V_per_m2": 2.18, "asymmetry": 0.35, "isotope": "17O", "quadrupole_coupling_size_MHz": 1.35, "highest_NQR_line_MHz": 0.395}}}, "ground_state": {"method": "r²SCAN", "program": "dft", "energy_above_hull_meV_per_atom": 15, "magnetic_order": "antiferromagnetic"}, "notes_on_the_results": {"notes": ["In 10²¹ V/m², Vzz comes out as +55.8 (asymmetry 0.37) at Am. That isn't given as a value, since the f shell may be partly filled, and this calculation can't be relied on for which of its orbitals are filled.", "By Löwdin's projections, Al's p orbital along the axis of Vzz holds 0.40 electrons, and the two across it 0.42 each on average. These counts move charge from anions to cations, so they compare only between sites with like neighbours, and to about 0.03 electron. In our tests an imbalance of under 0.2 electron followed the gradient poorly.", "Where the asymmetry is near 1, Vzz's sign and axis say little."]}, "run_times": {"this_property": ["r²SCAN single point with electric field gradients (16 atoms, 175 k-points, spin-polarised): 38 s on 16 vCPUs (Intel Xeon).", "r²SCAN single point (16 atoms, 175 k-points, spin-polarised): 53 s on 16 vCPUs (Intel Xeon).", "Together these used 24 vCPU-minutes."]}}